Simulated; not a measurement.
{"formula": "C13H13NOS", "space_group": "Pc", "property": "relaxed structure and formation energy", "method": {"name": "r²SCAN+rVV10", "program": "dft", "known_error": "On molecular and organic crystals with hydrogen in our tests, none with a Hubbard U, it put 14 formation energies 0.1 eV per atom below their measured enthalpies, and made volumes 5% too small, on average. Its competing phases and elements may have used any of our builds. Put on one zero, their energies agreed within 0.13 meV per atom in nine of ten, but about one magnetic run in fifty ended in another state."}, "notes": ["A learned potential took the relaxation's first steps, and DFT finished it. No distortion of lower symmetry was looked for, except any that an order of spins or orbitals brings, so the crystal may be unstable against one.", "The hull is built from a list of measured and predicted phases of these elements, in the same method. Most of those were relaxed by a learned potential and then loosely by DFT, which in a few left the potential's cell as it was.", "The formation energy leaves out zero-point energy, which matters with so much hydrogen, and in our tests those of compounds rich in N–H bonds lay 0.06 to 0.19 eV per atom below their measured enthalpies.", "The cohesive energy is relative to free atoms, and not to free molecules.", "An organic compound can lie far above the hull and still keep, since its bonds change only over high barriers.", "The groups are judged by their atoms' distances, and leave out bonds to metals.", "A label such as C1 counts that element's sites, in the structure's order.", "The formation energy is relative to graphite, H₂ molecules, O₂ molecules, N₂ molecules and orthorhombic S₈.", "Our list of phases has no other structure of this formula, so none was compared.", "In a crystal of molecules, the gap in r²SCAN+rVV10 was typically 35 to 45% narrower than by G₀W₀ in our tests."], "structure": {"cell": {"a": 13.674, "b": 5.119, "c": 8.066, "beta": 106.2}, "sites": [["C", "2a", 0, 0.03, 0], ["C", "2a", 0.0038, 0.4126, 0.8306], ["C", "2a", 0.1026, 0.0599, 0.0842], ["C", "2a", 0.1067, 0.4437, 0.9135], ["C", "2a", 0.1568, 0.2673, 0.0407], ["C", "2a", 0.4378, 0.1964, 0.5996], ["C", "2a", 0.4874, 0.4152, 0.559], ["C", "2a", 0.4893, 0.0295, 0.732], ["C", "2a", 0.5879, 0.4641, 0.6502], ["C", "2a", 0.5896, 0.0798, 0.8223], ["C", "2a", 0.6401, 0.2976, 0.7822], ["C", "2a", 0.8384, 0.1685, 0.7846], ["C", "2a", 0.9493, 0.2037, 0.8717], ["H", "2a", 0.1406, 0.0794, 0.6827], ["H", "2a", 0.148, 0.392, 0.3813], ["H", "2a", 0.2828, 0.2513, 0.2481], ["H", "2a", 0.2902, 0.466, 0.0968], ["H", "2a", 0.3149, -0.0173, 0.5471], ["H", "2a", 0.4477, 0.4534, 0.9564], ["H", "2a", 0.4516, 0.1414, 0.2634], ["H", "2a", 0.6264, 0.3655, 0.1197], ["H", "2a", 0.6289, 0.0516, 0.4251], ["H", "2a", 0.8151, 0.035, 0.2886], ["H", "2a", 0.8178, 0.2361, 0.651], ["H", "2a", 0.9588, 0.134, 0.5326], ["H", "2a", 0.9658, 0.4471, 0.2326], ["O", "2a", 0.3392, 0.1523, 0.5085], ["N", "2a", 0.2629, 0.2886, 0.1189], ["S", "2a", 0.767, 0.3671, 0.9015]], "relaxed_in": "r²SCAN+rVV10", "before_relaxation": {"source": "a measured one from the Crystallography Open Database", "space_group": "Pc", "cell": {"a": 13.844, "b": 5.163, "c": 8.249, "beta": 107.22}, "sites": [["C", "2a", 0, 0.0352, 0], ["C", "2a", 0.0048, 0.4084, 0.8317], ["C", "2a", 0.1016, 0.0635, 0.0837], ["C", "2a", 0.1063, 0.4377, 0.9139], ["C", "2a", 0.1561, 0.2638, 0.0405], ["C", "2a", 0.4402, 0.2016, 0.601], ["C", "2a", 0.4902, 0.4133, 0.5612], ["C", "2a", 0.4916, 0.0364, 0.7335], ["C", "2a", 0.5903, 0.4608, 0.6511], ["C", "2a", 0.5917, 0.087, 0.823], ["C", "2a", 0.6429, 0.2982, 0.7823], ["C", "2a", 0.8378, 0.1735, 0.7845], ["C", "2a", 0.9491, 0.2069, 0.8717], ["H", "2a", 0.1343, 0.0544, 0.6711], ["H", "2a", 0.1426, 0.423, 0.3842], ["H", "2a", 0.2799, 0.252, 0.2338], ["H", "2a", 0.2839, 0.432, 0.1038], ["H", "2a", 0.3149, 0.003, 0.5478], ["H", "2a", 0.4558, 0.4736, 0.972], ["H", "2a", 0.4581, 0.1095, 0.2619], ["H", "2a", 0.6237, 0.393, 0.1227], ["H", "2a", 0.626, 0.0242, 0.4135], ["H", "2a", 0.8189, 0.0115, 0.2842], ["H", "2a", 0.821, 0.2339, 0.6655], ["H", "2a", 0.9638, 0.1039, 0.53], ["H", "2a", 0.972, 0.4716, 0.2458], ["O", "2a", 0.3413, 0.1598, 0.5103], ["N", "2a", 0.2627, 0.2816, 0.1191], ["S", "2a", 0.7693, 0.3649, 0.9008]]}}, "values": {"formation_energy_eV_per_atom": -0.104, "energy_above_hull_meV_per_atom": 157, "cohesive_energy_eV_per_atom": 4.98, "band_gap_eV": 3.36, "gap_is_direct": false, "least_direct_gap_eV": 3.46, "density_g_per_cm3": 1.42, "volume_Å3_per_atom": 9.35, "magnetic_order": "none", "covalent_groups_of_non_metals_per_formula_unit": {"C13H13NOS": 1}, "dimensions_of_bonding": 0, "is_polar": true, "nearest_neighbours_Å": {"H–O": 1.01, "H–N": 1.02, "C–H": 1.08, "C–O": 1.36, "C–C": 1.39, "C–S": 1.77}, "neighbours": {"C1, C2, C3, C4, C7, C8, C9 and C10": "1 H at 1.08 to 1.09 Å and 2 C at 1.39 to 1.40 Å (C–C–C 120 to 121°)", "C5": "2 C at 1.39 Å and 1 N at 1.42 Å", "C6": "1 O at 1.36 Å and 2 C at 1.39 and 1.40 Å", "C11": "2 C at 1.39 and 1.40 Å (119° apart) and 1 S at 1.77 Å", "C12": "2 H at 1.09 Å (110° apart), 1 C at 1.49 Å and 1 S at 1.84 Å (C–C–S 108°)", "C13": "3 C (1 at 1.39, 1 at 1.40 and 1 at 1.49 Å)", "H1, H2, H6, H7, H8, H9, H10, H11, H12 and H13": "1 C at 1.08 to 1.09 Å", "H3 and H4": "1 N at 1.02 Å, facing 1 O at 2.09 to 2.25 Å (N–H···O 172 to 173°)", "H5": "1 O at 1.01 Å, facing 1 N at 1.73 Å (O–H···N 174°)", "O": "1 H at 1.01 Å and 1 C at 1.36 Å", "N": "2 H at 1.02 Å (110° apart) and 1 C at 1.42 Å", "S": "2 C at 1.77 and 1.84 Å (101° apart)"}, "lowest_mixture_of_other_formulas": [{"formula": "C", "share_of_atoms": 0.388}, {"formula": "CH4", "space_group": "I-43m", "share_of_atoms": 0.302, "formation_energy_eV_per_atom": -0.258, "structure_is_from": "the Materials Project"}, {"formula": "(NH4)2S", "space_group": "Fm-3m", "share_of_atoms": 0.142, "formation_energy_eV_per_atom": -0.377, "structure_is_from": "OQMD"}, {"formula": "H2O", "space_group": "R-3", "share_of_atoms": 0.103, "formation_energy_eV_per_atom": -1.067, "structure_is_from": "the Materials Project"}, {"formula": "(NH4)2S5", "space_group": "P2_1/c", "share_of_atoms": 0.065, "formation_energy_eV_per_atom": -0.3, "structure_is_from": "the Materials Project"}], "energy_above_that_mixture_meV_per_atom": 157}, "measured": ["Measured at 100 K: a = 13.844 Å, b = 5.163 Å, c = 8.249 Å and β = 107.22° (Journal of the American Chemical Society, 2003; COD 4114393). The relaxed volume is 3.7% smaller. In the measured cell, the relaxed fractional coordinates put every atom but H within 0.05 Å of its measured place, and every H within 0.22 Å. A measured place of H is often rough, above all where it was found with X-rays, which hardly see H and put it too near the atom that it is bonded to."], "notes_on_the_results": {"notes": ["The strongest bonds, judged by their lengths, form separate C₁₃H₁₃ONS groups, and the shortest contact between those is H–N at 1.73 Å. Between atoms other than H it is O–N at 2.74 Å.", "No moments survive from a start with parallel spins.", "The band gap is indirect, from the zone-boundary point k = (0, 0.5, 0) to Γ. The least direct gap lies at Γ. Here k is in the reciprocal axes of the conventional cell."]}, "run_times": {"relaxation_and_ground_state": ["The learned potential PET-MAD, first guess at the structure, which DFT may not use (58 atoms): 45 s on 4 vCPUs (AMD EPYC).", "r²SCAN+rVV10 single point (58 atoms, 18 k-points, spin-polarised): 29 s on 16 vCPUs (Intel Xeon).", "r²SCAN+rVV10 relaxation, 2 runs (58 atoms): 25 s (80 k-points, 2 steps) and 45 s (18 k-points, 13 steps) on 16 vCPUs (Intel Xeon).", "r²SCAN+rVV10 single point with band energies, 2 runs (58 atoms, 18 k-points): 28 s (bands at 54 k-points) and 29 s (bands at 21 k-points) on 16 vCPUs (Intel Xeon).", "Together these used 45 vCPU-minutes."]}}